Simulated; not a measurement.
{"material": "Pm-3n Mo₃Si(100) on Fm-3m TbTe(100)", "family": "joints between two conductors", "design": {"substrate": "TbTe", "film": "Mo3Si", "fit": 1}, "method": "One abrupt interface between two stoichiometric slabs in vacuum, at 0 K, with the film strained to the substrate. Indices are on the axes of each space group's standard setting. Each crystal was relaxed beforehand in r²SCAN+rVV10 in VASP. The learned potential PET-MAD ranked its faces and endings, and with D3 chose the arrangement, and but for magnetic metals and some other magnets set the film's thinning and inner displacements and each slab's far face, which DFT holds as they are. r²SCAN+rVV10 in our DFT code (PAW, 480 eV, dipole correction) relaxed up to 6 Å on each side of the interface, and the same atoms of each slab alone, for up to three pairs of endings. The values are those of the pair with the highest work of separation less the cost of its two cuts, which is the potential's less what the bare slabs gain in DFT.", "check_against_measurements": {"summary": "The works were compared with published values for 30 pairs. The 6 pairs of solid elements, whose values rest on estimated surface energies, were 0.27 J/m² off (root mean square), but the 24 of a metal on a carbide, nitride or boride, mostly measured as liquid drops and then raised by 28% (the median by which the solid metals' calculated surface energies exceed their liquids' measured surface tensions), were 1.3 J/m² too high on average, and their differences hardly beat predicting none (1.15 against 1.26 J/m²). The work functions of 41 faces, nearly all of elements, were 0.31 eV off, and 0.11 eV too low on average. Works between other compounds, and the distance, are unchecked. About a fifth of the library was added after this comparison: most of its magnets, ordered alloys and semimetals, every crystal of over 24 atoms, and those with Pr, Nd or a noble gas.", "properties": {"work of separation": {"bar": "missed, with an error in a change of 1.18 J/m², against a bar of 0.45 and 1.44 for predicting no change", "least_change_taken_as_resolved": "1.45 J/m²"}, "contact potential": {"bar": "missed, with an error in a change of 0.41 eV, against a bar of 0.30 and 0.82 for predicting no change", "least_change_taken_as_resolved": "0.45 eV"}}}, "known_limit": "Where our DFT code holds a lanthanide's 4f shell in the core, it uses pslibrary's PAW files with an added f projector. That projector was set by agreement with VASP, so a repeat in VASP isn't wholly independent.", "warnings": ["The 4f electrons of Tb are held in the core, as for a trivalent atom, by pslibrary's PAW files with an added f projector that was set by agreement with VASP.", "Nothing tests how far the two crystals would react in time, or whether this interface could be grown. Other faces, endings or oxygen contents can give very different values."], "substrate": {"formula": "TbTe", "space_group": "Fm-3m", "lattice_lengths_A": [6.145, 6.145, 6.145], "face": "(100)", "cells_in_the_ending": 1, "outer_planes_before_relaxing": "TbTe, TbTe at 3.1 Å", "on_the_relaxed_bare_face": "each element's outermost atom lies at a depth of 0.0 Å for Te and 0.7 Å for Tb", "bare_work_function_eV": 3.31}, "film": {"formula": "Mo3Si", "space_group": "Pm-3n", "lattice_lengths_A": [4.884, 4.884, 4.884], "face": "(100)", "cells_in_the_ending": 1, "outer_planes_before_relaxing": "Mo, Mo₂Si at 1.2 Å, Mo at 2.4 Å", "on_the_relaxed_bare_face": "each element's outermost atom lies at a depth of 0.0 Å for Mo and 1.0 Å for Si", "note": "The lattice lengths are the unstrained crystal's, and the bare levels the strained film's.", "bare_work_function_eV": 4.09}, "fit": "4 cells of Mo₃Si(100) on 5 of TbTe(100), with [001] along [01-3], in 94.4 Å² and 120 atoms; the film is strained by −0.5% and −0.5% in the plane and +0.4% along its normal", "values": {"work_of_separation_J_per_m2": 1.84, "shortest_distance_across_A": 2.77, "contact_potential_eV": 0.78}, "standard_errors": {"work_of_separation_J_per_m2": 0.05, "contact_potential_eV": 0.32}, "definitions": {"work_of_separation_J_per_m2": "The energy to part the interface into two relaxed slabs, with the film still strained.", "shortest_distance_across_A": "The shortest distance between an atom of the substrate and one of the film.", "contact_potential_eV": "The film's work function less the substrate's, on the bare faces that join.", "standard_errors": "Rough allowances for tied endings, a field in a slab, charge in r²SCAN's bands or a semimetal's gap on the k-mesh. They aren't statistical, and leave out the method's own error."}, "search": ["the learned potential PET-MAD, with D3's dispersion, relaxed 32 placings of 2 pairs of endings, and has a work of separation of 1.76 J/m² for this one", "TbTe ends, before relaxing and in one cell of its face, in TbTe, TbTe at 3.1 Å", "Mo₃Si ends, before relaxing and in one cell of its face, in Mo, Mo₂Si at 1.2 Å, Mo at 2.4 Å", "the potential has no spin, and was given Y in place of Tb"], "other_endings": ["in the same DFT with Mo₃Si ending in Mo₂Si, Mo at 1.2 Å, Mo₂Si at 2.4 Å, which ranks 0.10 J/m² behind: contact potential +1.43 eV and work of separation 1.74 J/m², with a bare work function of 4.74 eV for Mo₃Si and Si–Tb nearest across (its joined cell's furthest atom, of Tb, moved 1.20 Å; less sure, for a rearranged joined cell)", "another pair of endings ties with the first, in this ranking or in the potential's alone, so its values could have come first"], "bonding": "shortest distance across 2.77 Å (Mo–Te, the film's atom first); contacts within 1.17 times their covalent radii and 0.7 Å of both atoms' shortest: Mo–Te 6.4 per nm² at 2.77–3.02 Å, Mo–Tb 14.8 per nm² at 2.80–3.43 Å, Si–Tb 3.2 per nm² at 2.92–3.15 Å", "structure": {"cell_A": [[4.345, 8.691, 0.0], [-8.691, 4.345, 0.0], [0.0, 0.0, 35.84]], "symbols": "Tb Te Tb Te Tb Te Tb Te Tb Te Tb Te Tb Te Tb Te Tb Te Tb Te Tb Te Tb Te Tb Te Tb Te Tb Te Tb Te Tb Te Tb Te Tb Te Tb Te Mo Mo Si Mo Mo Mo Si Mo Mo Mo Si Mo Mo Mo Si Mo Mo Mo Si Mo Mo Mo Si Mo Mo Mo Si Mo Mo Mo Si Mo Mo Mo Si Mo Mo Mo Si Mo Mo Mo Si Mo Mo Mo Si Mo Mo Mo Si Mo Mo Mo Si Mo Mo Mo Si Mo Mo Mo Si Mo Mo Mo Si Mo Mo Mo Si Mo Mo Mo Si Mo Mo Mo Si Mo", "substrate_atoms": 40, "positions_from_the_learned_potential_A": [[-2.16, 6.48, 7.14], [-4.33, 4.3, 6.51], [-4.33, 4.3, 9.62], [-2.15, 6.48, 10.08], [-2.17, 6.47, 12.98], [-4.35, 4.28, 12.91], [-4.63, 4.49, 17.01], [-2.31, 6.22, 15.86], [-2.16, 10.82, 7.14], [-4.33, 8.65, 6.51], [-4.33, 8.65, 9.62], [-2.15, 10.82, 10.08], [-2.16, 10.81, 13.23], [-4.3, 8.67, 12.9], [-4.05, 8.46, 17.02], [-2.15, 10.81, 16.35], [-6.5, 6.48, 7.14], [-4.33, 12.99, 6.51], [-4.33, 12.99, 9.62], [-6.5, 6.48, 10.08], [-6.49, 6.47, 12.97], [-4.32, 13.01, 13.09], [0.02, 0.57, 16.48], [-6.34, 6.74, 15.85], [2.19, 6.48, 7.14], [0.02, 4.3, 6.51], [0.02, 4.3, 9.62], [2.19, 6.48, 10.08], [2.22, 6.47, 13.18], [0.02, 4.3, 13.02], [0.04, 4.32, 16.7], [2.58, 6.48, 16.22], [-2.16, 2.13, 7.14], [0.02, 8.65, 6.51], [0.02, 8.65, 9.62], [-2.15, 2.13, 10.08], [-2.19, 2.14, 13.18], [0.01, 8.63, 13.07], [0.01, 8.06, 16.41], [-2.55, 2.15, 16.23], [-2.12, 2.63, 29.21], [-0.02, 1.58, 29.21], [0.02, 4.28, 29.33], [-2.16, 5.36, 28.38], [-0.53, 3.2, 26.94], [0.56, 5.36, 26.94], [-3.24, 3.19, 26.95], [-2.16, 5.36, 25.81], [-2.16, 2.65, 24.56], [0.01, 1.56, 24.56], [0.02, 4.28, 24.56], [-2.15, 5.36, 23.36], [-0.52, 3.19, 22.1], [0.56, 5.37, 22.1], [-3.22, 3.19, 22.14], [-2.16, 5.38, 20.91], [-2.12, 2.69, 19.66], [0.02, 1.57, 19.68], [0.02, 4.29, 19.65], [-2.04, 5.6, 18.52], [0.05, 6.97, 29.21], [2.15, 5.93, 29.21], [2.19, 8.62, 29.33], [0.02, 9.71, 28.38], [1.65, 7.54, 26.94], [-1.61, 1.02, 26.94], [-1.07, 7.54, 26.95], [0.02, 9.71, 25.81], [0.02, 6.99, 24.56], [2.19, 5.91, 24.56], [2.19, 8.62, 24.56], [0.02, 9.71, 23.35], [1.65, 7.54, 22.09], [-1.62, 1.02, 22.09], [-1.05, 7.55, 22.11], [0.04, 9.72, 20.88], [0.03, 7.0, 19.67], [2.17, 5.87, 19.67], [2.2, 8.63, 19.55], [0.0, 10.0, 18.46], [-6.47, 4.8, 29.21], [-4.36, 3.75, 29.21], [-4.33, 6.45, 29.33], [-6.5, 7.54, 28.38], [-4.87, 5.37, 26.94], [-3.79, 7.53, 26.94], [-7.59, 5.37, 26.95], [-6.5, 7.54, 25.81], [-6.5, 4.82, 24.56], [-4.33, 3.74, 24.56], [-4.33, 6.45, 24.56], [-6.51, 7.54, 23.35], [-4.88, 5.38, 22.13], [-3.77, 7.52, 22.14], [-7.6, 5.36, 22.11], [-6.49, 7.53, 20.91], [-6.51, 4.77, 19.72], [-4.33, 3.77, 19.85], [-4.33, 6.46, 19.53], [-6.62, 7.3, 18.51], [-4.29, 9.14, 29.21], [-2.19, 8.1, 29.21], [-2.16, 10.8, 29.33], [-4.33, 11.88, 28.38], [-2.7, 9.71, 26.94], [-5.96, 3.19, 26.94], [-5.42, 9.71, 26.95], [-4.33, 11.88, 25.81], [-4.33, 9.17, 24.56], [-2.16, 8.08, 24.56], [-2.16, 10.8, 24.56], [-4.34, 11.88, 23.35], [-2.7, 9.71, 22.15], [-5.96, 3.19, 22.15], [-5.44, 9.72, 22.14], [-4.35, 11.88, 20.88], [-4.32, 9.14, 19.85], [-2.14, 8.14, 19.73], [-2.15, 10.8, 19.77], [-4.3, 11.59, 18.46]], "relaxed_positions_A": [[-2.16, 6.48, 7.14], [-4.33, 4.3, 6.51], [-4.33, 4.3, 9.62], [-2.15, 6.48, 10.08], [-2.16, 6.47, 12.99], [-4.35, 4.29, 12.92], [-4.7, 4.52, 16.96], [-2.3, 6.15, 15.87], [-2.16, 10.82, 7.14], [-4.33, 8.65, 6.51], [-4.33, 8.65, 9.62], [-2.15, 10.82, 10.08], [-2.15, 10.82, 13.19], [-4.3, 8.65, 12.92], [-3.98, 8.4, 16.96], [-2.15, 10.79, 16.37], [-6.5, 6.48, 7.14], [-4.33, 12.99, 6.51], [-4.33, 12.99, 9.62], [-6.5, 6.48, 10.08], [-6.49, 6.46, 12.98], [-4.33, 13.01, 13.11], [-0.01, 0.67, 16.69], [-6.37, 6.76, 15.87], [2.19, 6.48, 7.14], [0.02, 4.3, 6.51], [0.02, 4.3, 9.62], [2.19, 6.48, 10.08], [2.23, 6.46, 13.16], [0.02, 4.3, 13.04], [0.04, 4.31, 16.67], [2.64, 6.42, 16.2], [-2.16, 2.13, 7.14], [0.02, 8.65, 6.51], [0.02, 8.65, 9.62], [-2.15, 2.13, 10.08], [-2.19, 2.14, 13.17], [0.02, 8.62, 13.12], [0.03, 7.93, 16.64], [-2.6, 2.18, 16.21], [-2.12, 2.63, 29.21], [-0.01, 1.59, 29.21], [0.02, 4.28, 29.32], [-2.15, 5.37, 28.38], [-0.52, 3.2, 26.94], [0.56, 5.37, 26.94], [-3.24, 3.2, 26.95], [-2.15, 5.37, 25.8], [-2.15, 2.66, 24.55], [0.02, 1.57, 24.55], [0.02, 4.29, 24.55], [-2.15, 5.37, 23.35], [-0.52, 3.2, 22.09], [0.56, 5.37, 22.09], [-3.22, 3.19, 22.12], [-2.14, 5.4, 20.91], [-2.12, 2.68, 19.64], [0.0, 1.53, 19.7], [0.02, 4.29, 19.59], [-2.1, 5.51, 18.56], [0.06, 6.98, 29.21], [2.16, 5.93, 29.21], [2.19, 8.63, 29.32], [0.02, 9.72, 28.38], [1.65, 7.55, 26.94], [-1.61, 1.02, 26.94], [-1.07, 7.54, 26.95], [0.02, 9.72, 25.8], [0.02, 7.0, 24.55], [2.19, 5.92, 24.55], [2.19, 8.63, 24.55], [0.03, 9.71, 23.33], [1.66, 7.55, 22.08], [-1.62, 1.02, 22.09], [-1.06, 7.56, 22.1], [0.05, 9.73, 20.87], [0.04, 7.04, 19.69], [2.16, 5.89, 19.64], [2.19, 8.63, 19.51], [-0.01, 10.11, 18.39], [-6.46, 4.81, 29.21], [-4.36, 3.76, 29.21], [-4.32, 6.46, 29.32], [-6.5, 7.54, 28.38], [-4.87, 5.37, 26.94], [-3.78, 7.54, 26.94], [-7.58, 5.37, 26.95], [-6.5, 7.54, 25.8], [-6.5, 4.83, 24.55], [-4.33, 3.74, 24.55], [-4.33, 6.46, 24.55], [-6.5, 7.55, 23.35], [-4.87, 5.39, 22.11], [-3.78, 7.53, 22.11], [-7.59, 5.36, 22.11], [-6.51, 7.51, 20.91], [-6.51, 4.79, 19.71], [-4.32, 3.77, 19.79], [-4.32, 6.46, 19.42], [-6.55, 7.41, 18.56], [-4.29, 9.15, 29.21], [-2.19, 8.11, 29.21], [-2.15, 10.8, 29.32], [-4.32, 11.89, 28.38], [-2.69, 9.72, 26.94], [-5.96, 3.2, 26.94], [-5.41, 9.72, 26.95], [-4.32, 11.89, 25.8], [-4.32, 9.17, 24.55], [-2.15, 8.09, 24.55], [-2.15, 10.8, 24.55], [-4.33, 11.89, 23.33], [-2.69, 9.71, 22.14], [-5.96, 3.2, 22.14], [-5.43, 9.72, 22.12], [-4.36, 11.88, 20.87], [-4.32, 9.15, 19.79], [-2.14, 8.13, 19.71], [-2.15, 10.81, 19.71], [-4.29, 11.48, 18.39]], "largest_force_eV_per_A": 0.072}, "run_times": ["structure search with the learned potential PET-MAD and D3 (120 atoms): 313 s on 16 vCPUs (AMD EPYC).", "r²SCAN+rVV10 relaxation of a slab in our DFT code, 5 runs (40 to 120 atoms): 41 to 254 s each on 16 vCPUs (AMD EPYC, Intel Xeon).", "r²SCAN+rVV10 single point of a slab in our DFT code, 5 runs (40 to 120 atoms): 60 to 464 s each on 16 vCPUs (AMD EPYC, Intel Xeon)."]}